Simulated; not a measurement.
{"formula": "C8H6IN3", "space_group": "Pna2_1", "property": "orbital make-up of the electronic states", "method": {"name": "r²SCAN+rVV10, with Löwdin's projections of the states", "program": "our DFT code", "known_error": "In our tests on 61 crystals, our DFT code and VASP agreed within 0.05 eV on a centre and 1 point on a share nine times in ten, but another choice of orbitals often changes a share by 10 to 60% of itself, and typically moves a centre by 0.1 eV, or by 0.3 for an early metal's d and 0.7 for a metal's p."}, "notes": ["Our DFT code projects the states on free atoms' orbitals, made orthogonal by Löwdin's method, and our own script averages over energy, so counts and shares are approximate.", "A shell's centre is the mean energy of the middle 80% of its filled states, over all its element's atoms, and its marks are the means around their 10% and 90% points. Its count includes its share of the bonds, so a formally empty shell has one too.", "Energies are from the valence-band top, and states are counted down to −12 eV. A shell may have gaps between its marks, so its centre is a mean and needn't be a level. Weight in a distant band can pull a mark far out, and the centre too.", "The shares of the highest filled and the lowest empty state are means over any states that are degenerate with them. Those within 0.3 eV can differ, since a flatter band nearby can outweigh that state.", "The rest of the states lies in shells that aren't named, such as most elements' outer s, or in no orbital, as between the atoms.", "These states are calculated without spin–orbit coupling, which would split I 5p.", "The remaining notes are on the crystal's structure and ground state.", "In a crystal of molecules, the gap in r²SCAN+rVV10 was typically 35 to 45% narrower than by G₀W₀ in our tests."], "caution": "Some of these results are doubtful; see the notes after them.", "values": {"filled_shells": {"C 2p": {"electrons_per_atom": 2.8, "centre_eV": -4.82, "lower_mark_eV": -9.6, "upper_mark_eV": -0.9}, "H 1s": {"electrons_per_atom": 0.7, "centre_eV": -5.93, "lower_mark_eV": -10.0, "upper_mark_eV": -3.2}, "N 2p": {"electrons_per_atom": 3.1, "centre_eV": -4.91, "lower_mark_eV": -10.3, "upper_mark_eV": -1.7}, "I 5p": {"electrons_per_atom": 4.8, "centre_eV": -1.78, "lower_mark_eV": -4.9, "upper_mark_eV": -0.4}}, "shares_within_0.3_eV_of_the_valence_band_top_percent": {"C 2p": 58, "I 5p": 29, "N 2p": 13, "the rest": 1}, "shares_within_0.3_eV_of_the_conduction_band_bottom_percent": {"C 2p": 49, "N 2p": 45, "I 5p": 1, "the rest": 5}, "shares_of_the_highest_filled_state_percent": {"C 2p": 70, "I 5p": 15, "N 2p": 14, "the rest": 1}, "shares_of_the_lowest_empty_state_percent": {"N 2p": 47, "C 2p": 46, "H 1s": 1, "I 5p": 1, "the rest": 6}}, "structure": {"cell": {"a": 15.124, "b": 4.217, "c": 13.268}, "sites": [["C", "4a", 0.0158, 0.0836, 0], ["C", "4a", 0.0382, 0.1499, 0.1001], ["C", "4a", 0.1629, 0.4483, 0.4067], ["C", "4a", 0.1817, 0.4245, 0.509], ["C", "4a", 0.1962, 0.5834, 0.9713], ["C", "4a", 0.2139, 0.606, 0.8686], ["C", "4a", 0.2153, 0.2892, 0.3368], ["C", "4a", 0.2476, 0.7416, 0.0423], ["H", "4a", 0.0361, 0.0635, 0.4696], ["H", "4a", 0.1077, 0.5904, 0.3807], ["H", "4a", 0.1415, 0.549, 0.5639], ["H", "4a", 0.1731, 0.479, 0.8152], ["H", "4a", 0.2001, 0.3064, 0.2572], ["H", "4a", 0.2323, 0.7208, 0.1216], ["N", "4a", 0.0718, 0.2395, 0.9406], ["N", "4a", 0.1075, 0.3446, 0.1014], ["N", "4a", 0.1251, 0.391, 0.0042], ["I", "4a", 0.0205, 0.0145, 0.7305]], "relaxed_in": "r²SCAN+rVV10", "starting_structure": "a measured one from the Crystallography Open Database"}, "ground_state": {"method": "r²SCAN+rVV10", "program": "our DFT code", "energy_above_hull_meV_per_atom": 351, "magnetic_order": "none"}, "notes_on_the_results": {"notes": ["What a shell has below the lowest energy that is counted, as in the 2s bands of N, O and F, is left out, so its count can be short. That limit may run through a band here, so the marks and centres of N 2p may depend on it."]}, "run_times": {"this_property": ["Our DFT code, r²SCAN+rVV10 single point with density of states (72 atoms, 54 k-points, 260-point k-mesh for the density of states): 3.8 min on 16 vCPUs (AMD EPYC)."]}}